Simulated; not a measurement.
{"formula": "Cs2NaTiF6", "space_group": "C2/m", "property": "electronic permittivity and Born charges", "method": {"name": "HSE06 perturbation theory, with the ions held, on the structure from r²SCAN+U (U = 1.4 eV on Ti), in its magnetic order", "program": "dft", "known_error": "In our tests of HSE06 on 15 magnetic insulators, beside four in which it gave no value or didn't finish, the electronic permittivity was typically 6% from the measured one, and no crystal's mean error was much over 10%, except in two compounds of Eu, whose values were 20 and 51% too high."}, "notes": ["The indices and the reflectance, at normal incidence, hold well below the gap and above the vibrations, and the polarisability is by Clausius and Mossotti's relation. A single permittivity is a mean over directions, and the single index and the reflectance follow from the mean electronic permittivity. The principal indices are listed lowest first, and the birefringence is their spread.", "Tensors have x along a and y in the plane of a and b, and a Born tensor is that of the atom at its site's listed position, with a row for each direction of the field. An element's sites are numbered in the structure's order.", "The remaining notes are on the crystal's structure and ground state.", "In our tests on five chlorides and bromides, the gap in r²SCAN with a U was up to 1.5 eV too narrow. We have tested no fluoride, whose gap may be several eV too narrow.", "r²SCAN+U can choose the wrong magnetic order, or give one to a crystal that really has none.", "A U can give moments to a compound with one d electron that really has none, as it does the metal SrVO₃, and VO₂, whose ions really pair.", "With a U, an order of the d orbitals can distort a crystal far more than it really does."], "caution": "Some of these results are doubtful; see the notes after them.", "structure": {"cell": {"a": 10.914, "b": 6.316, "c": 10.804, "beta": 109.77}, "sites": [["Cs", "4i", 0.1311, 0, 0.3817], ["Cs", "4i", 0.2797, 0, 0.8464], ["Na", "4i", 0.406, 0, 0.2096], ["Ti", "2a", 0, 0, 0], ["Ti", "2d", 0, 0.5, 0.5], ["F", "4i", 0.1903, 0, 0.1109], ["F", "4i", 0.3935, 0, 0.6194], ["F", "8j", 0.037, 0.2274, 0.8918], ["F", "8j", 0.1073, 0.28, 0.6159]], "relaxed_in": "r²SCAN+U (U = 1.4 eV on Ti)", "starting_structure": "a calculated one from the Materials Project"}, "values": {"electronic_permittivity": 2.21, "refractive_index": 1.49, "principal_refractive_indices": [1.486, 1.489, 1.489], "birefringence": 0.004, "reflectance_below_the_gap": 0.038, "electronic_polarisability_Å3_per_formula_unit": 12.1, "electronic_permittivity_tensor": [[2.22, 0, 0], [0, 2.22, 0], [0, 0, 2.21]], "born_charges_e": [{"site": "Cs1", "mean": 1.33, "tensor": [[1.35, 0, 0], [0, 1.34, 0], [0, 0, 1.31]]}, {"site": "Cs2", "mean": 1.36, "tensor": [[1.37, 0, -0.01], [0, 1.37, 0], [-0.01, 0, 1.32]]}, {"site": "Na", "mean": 1.14, "tensor": [[1.1, 0, 0], [0, 1.1, 0], [0, 0, 1.2]]}, {"site": "Ti1", "mean": 3.23, "tensor": [[3.16, 0, -0.07], [0, 3.34, 0], [-0.08, 0, 3.21]]}, {"site": "Ti2", "mean": 3.26, "tensor": [[3.15, 0, 0.05], [0, 3.42, 0], [0.05, 0, 3.21]]}, {"site": "F1", "mean": -1.17, "tensor": [[-1.37, 0, -0.31], [0, -1.0, 0], [-0.33, 0, -1.14]]}, {"site": "F2", "mean": -1.18, "tensor": [[-1.36, 0, 0.43], [0, -1.02, 0], [0.35, 0, -1.16]]}, {"site": "F3", "mean": -1.17, "tensor": [[-1.06, -0.19, 0.18], [-0.18, -1.29, 0.29], [0.19, 0.31, -1.17]]}, {"site": "F4", "mean": -1.19, "tensor": [[-1.07, 0.19, -0.23], [0.17, -1.29, 0.36], [-0.19, 0.32, -1.2]]}]}, "ground_state": {"method": "r²SCAN+U", "program": "dft", "energy_above_hull_meV_per_atom": 0, "magnetic_order": "ferromagnetic", "kind_of_order_is_decided_in_this_method": false}, "notes_on_the_results": {"notes": ["The structure's stability wasn't tested in HSE06. In r²SCAN+U a vibration at Γ is imaginary, at 91i cm⁻¹.", "The remaining notes are on the crystal's structure and ground state.", "The crystal's relaxation began in space group R-3m with 20 atoms in the primitive cell, and didn't keep that symmetry.", "The magnetic order is undecided, since the lowest states are too close to rank with confidence."]}, "run_times": {"this_property": ["HSE06 single point (20 atoms, 15 k-points, spin-polarised): 3.0 min on 16 vCPUs (Intel Xeon).", "HSE06 DFPT permittivity and Born charges with their ground state (20 atoms, 15 k-points, further k-points of its own for the field's response, spin-polarised): 5.1 min on 32 vCPUs (Intel Xeon).", "Together these used 3.5 vCPU-hours."]}}